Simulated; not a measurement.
{"series": "The hops that limit the travel of guests with a vacancy of As in zinc-blende GaAs, at the charge +2", "what_changes": "the guest", "about": "These values are gathered from the members' own records, and the series may have further members that aren't given here. A pair of members is compared in the methods that have both. The methods disagree on it if two put it in opposite orders, each by more than any stated margin, and it's otherwise too close to tell if one is within that margin. Signs are counted likewise. A percentage is null where the mean size is within the margin. Agreement between methods doesn't show that they're right.", "quantities": [{"quantity": "the migration volume, in Å³", "methods_and_checks": ["Plane-wave PAW DFT, from supercells' stresses, with each method on its own lattice. This kind missed its check against measurements. The main methods missed five measured migration volumes, all small, by 93% of their mean size on average. Only one was in a host with a gap, germanium, where r²SCAN has the right sign but over twice the size. No saddle's anisotropy was checked. A migration volume can depend on the supercell's size, mostly in oxides and Ge. In r²SCAN a larger supercell changed 13 of 77 migration volumes by over 10% and 0.5 Å³, with a median of 19% among those. Ten of them were among the 32 in oxides, and two among the five in Ge."], "members": [{"member": "S on a site of As paired with a vacancy of As", "note": "The atom that moves most is Ga. The guest and the vacancy have formal charges of one sign, so the pair may not stay together. In the search this pair lay above its separated parts at every Fermi level, so it isn't bound, and would last only while they can't move.", "r²SCAN": 8.4, "HSE06": 7.9, "PBEsol": 7.2}, {"member": "Se on a site of As paired with a vacancy of As", "note": "The atom that moves most is Ga. The guest and the vacancy have formal charges of one sign, so the pair may not stay together. In the search this pair lay above its separated parts at every Fermi level, so it isn't bound, and would last only while they can't move.", "r²SCAN": 9.5, "HSE06": 9.1, "PBEsol": 8.6}], "agreement": {"margin": 0.7, "all methods": {"on_each_member's_sign": {"agree": 2, "disagree": 0}, "on_each_pair's_order": {"agree": 1, "disagree": 0}}, "HSE06 against r²SCAN": {"on_each_member's_sign": {"agree": 2, "disagree": 0}, "on_each_pair's_order": {"agree": 1, "disagree": 0}, "mean_difference": -0.45, "mean_absolute_difference_as_percent_of_the_mean_size": 5.0, "mean_absolute_difference_in_changes_between_members_as_percent_of_their_mean_size": 9.1}, "PBEsol against r²SCAN": {"on_each_member's_sign": {"agree": 2, "disagree": 0}, "on_each_pair's_order": {"agree": 1, "disagree": 0}, "mean_difference": -1.05, "mean_absolute_difference_as_percent_of_the_mean_size": 11.7, "mean_absolute_difference_in_changes_between_members_as_percent_of_their_mean_size": 27.3}}}]}